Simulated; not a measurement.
{"what": "The least recoil energy that knocks O off a surface, as in sputtering and in the ion step of plasma atomic layer etching", "surface": "amorphous SiO₂ with 1.4 free OH per nm²", "kick": "It's given to the O atom, along the outward normal.", "series": "Other records change the material, its ending, the modifier, its coverage, the kicked atoms or the angle.", "method": "Born–Oppenheimer molecular dynamics in plane-wave PAW DFT, with r²SCAN in VASP, a cutoff of 400 eV and no dipole correction. It has Γ alone, Gaussian smearing of 0.08 eV, whose free energy it follows, and the PAW files H, O and Si.", "search": "The kicked atoms are given one common velocity, and the rest start still, at 0 K. Velocity Verlet moves them on VASP's forces, with no thermostat and a time step that keeps each move under about 0.1 Å. As bonds stretch, the electrons are solved again from spin-polarised starts, and a lower state is taken. A trial near the threshold then goes back to about where that state became the lower. The energy that it still gains is added to the outward motion of the kicked atoms and their ligands. A trial ends once the leading atom has turned back, or has come clear, with whatever it carries, by 2.5 Å more than the covalent radii's sum and at least 4 Å, or by 0.8 Å less once it's over the whole slab and pulled by under 0.2 eV/Å. One that does neither in 1.6 ps or 700 steps, or that nears the slab's next image, counts as not leaving. One that is clear counts as leaving if it has energy to spare. That is its kinetic energy along the normal, less the binding that remains and the numerical drift of the total energy, of which a hot molecule, or one with atoms that weren't kicked, is charged only its rise's share. The binding comes from the slab and the fragment calculated apart, each neutral and as it stands. Kicks are tried until one that takes it off and one that doesn't lie within 6%. That assumes that a stronger kick never does less, which can fail where the atom runs into others or can take them with it. Where that seemed likely, a weaker kick was tried too.", "limits": "This is one site and one direction, and counts only the first flight. What leaves is taken to be neutral, and the electrons stay in their lowest state that was found. Their total spin is free to change, which a real flight may be too quick for, and would then cost more. There are no vibrations, which would spread the threshold, and no spin–orbit coupling, which would lower it for a heavy open-shell atom. It isn't the ion energy at which sputtering begins, since an ion passes on only part of its energy, and that has to be turned outwards.", "check_against_measurements": "Three thresholds in r²SCAN were checked against electron-beam damage. A threshold's largest part is the energy to free an atom, which was checked by 24 elements' cohesive energies, without zero-point or spin–orbit terms. In r²SCAN those are a mean of 0.36 eV (6%) off, and the differences between elements 0.51 eV (25%), of which 94% have the right sign. The three thresholds meet the marks that were set beforehand, and those differences miss theirs, of 20%. Neither check has a surface of this sort, so it's unchecked.", "slab": "H₈O₅₈Si₂₉, over 145 Å². The slab was cut from a glass that the learned potential PET-MAD-S 1.6 quenched from the melt, and that r²SCAN+rVV10 relaxed to zero stress. Its lower part is held, and the cut bonds there are capped with H or OH. That potential chose which silanols to condense, and annealed the top, and r²SCAN+rVV10 then chose among several forms. This is one patch of 1.5 nm² of one glass, whose sites differ from each other and from other patches'. It has strained small rings, and hollows about 5 Å deep. Its two silanols are a vicinal pair, with no hydrogen bond. One top Si is strongly flattened, and may be unusually reactive. A search found a rearranged form of the unmodified surface that r²SCAN+rVV10 puts 2.41 eV a cell lower, which wasn't used. Its lattice is r²SCAN+rVV10's, from our DFT code. Its free atoms were relaxed in r²SCAN in VASP, to a largest force of 0.04 eV/Å.", "threshold_in_r²SCAN": {"eV": 11.0, "between_eV": [10.66, 11.25], "found": "as the middle of those two kicks, to within 2.7%", "the_O_leaves_just_above_it_as": "O", "ratio_to_the_frozen_removal_energy": 1.18}, "the_kicked_atoms": {"about": "In r²SCAN, before the kick. Bonds are judged by distance, up to 1.25 times the covalent radii's sum, but none is counted between a compound's cations, and only one for an H on a non-metal. Bader's charges scatter by about 0.1 e between like atoms.", "kicked_mass_Da": 16.0, "depth_of_the_O_under_the_highest_atom_Å": 0.64, "bonds_to_the_rest_Å": {"O–Si": [1.66, 1.67]}, "Bader_charges_e": {"the_kicked_O": -1.6, "mean_of_the_atoms_that_hold_it": {"Si": 3.21}}, "the_slab's_gap_on_these_k_points_eV": 5.82}, "frozen_removal_energy": {"about": "The energy to take the kicked atoms far away with every atom frozen, theirs and the slab's, as single points on the r²SCAN structure. The slab and the free atoms are each neutral, and each the lowest that a few starting spins led to. The other methods start from r²SCAN's electronic states, and only rVV10 has long-range dispersion. Nothing relaxes, so it's more than a desorption energy.", "eV": {"r²SCAN": 9.28, "r²SCAN+rVV10": 9.33, "PBEsol": 9.47, "RPBE": 8.58, "HSE06": 9.07}, "the_methods": "agree that it costs energy", "spread_eV": 0.88, "spread_%_of_r²SCAN's": 9.5, "moments_in_r²SCAN_μB": {"free O": 2, "the slab that is left": 0.0}}, "trials_in_r²SCAN": [{"kick_eV": 10.66, "outcome": "the O turned back", "after_fs": 86, "steps_calculated": 72, "highest_rise_Å": 2.55, "gained_by_changes_of_spin_state_eV": 0.05, "drift_of_the_total_energy_%_of_the_kick": 0.8}, {"kick_eV": 11.25, "outcome": "O leaves", "after_fs": 66, "steps_calculated": 57, "highest_rise_Å": 3.26, "kinetic_energy_along_the_normal_eV": 0.6, "binding_that_remains_eV": 0.11, "spare_eV": 0.4, "gained_by_changes_of_spin_state_eV": 0.08, "drift_of_the_total_energy_%_of_the_kick": 0.8}, {"kick_eV": 13.29, "outcome": "O leaves", "after_fs": 40, "steps_calculated": 35, "highest_rise_Å": 3.11, "kinetic_energy_along_the_normal_eV": 2.97, "binding_that_remains_eV": 0.1, "spare_eV": 2.8, "gained_by_changes_of_spin_state_eV": 0.56, "drift_of_the_total_energy_%_of_the_kick": 0.5}], "the_slowest_flight_that_left": {"about": "In r²SCAN, after the kick of 11.25 eV. The rise, the kinetic energy and the pull are along the normal, for the centre of mass of the kicked atoms with any ligands that hung on them, less any that have broken away. Their moment is that within the PAW spheres, which hold only part of it.", "columns": ["fs", "rise_Å", "kinetic_energy_eV", "the_cell's_potential_energy_eV", "pull_back_eV_per_Å", "moment_μB"], "rows": [[4.75, 0.54, 9.32, 1.92, 6.34, 0.0], [10.37, 1.06, 5.53, 5.44, 7.31, 0.0], [18.17, 1.58, 2.36, 8.15, 4.31, 0.23], [27.17, 2.01, 1.51, 9.09, 1.54, 1.32], [40.67, 2.51, 0.92, 9.64, 0.77, 1.43], [57.17, 3.01, 0.66, 9.84, 0.34, 1.49]], "hardest_pull_eV_per_Å": 7.44, "at_a_rise_of_Å": 0.89, "as_O_comes_clear": {"angle_from_the_normal_deg": 16, "kinetic_energy_of_its_sideways_motion_eV": 0.05, "kinetic_energy_of_the_slab_eV": 0.7, "largest_move_of_an_atom_of_the_slab_Å": 0.5}}, "least_energy_of_a_particle_that_could_give_the_kick": {"about": "By the kinematics of one elastic head-on collision, from the r²SCAN threshold. They hold only for one direct hit from behind the atom, as by an electron that has crossed a thin foil, and aren't thresholds for a plasma's ions.", "an_ion_eV": {"He": 17.1, "Ne": 11.1, "Ar": 13.4, "Kr": 20.3, "Xe": 28.3}, "an_electron_keV": 74.5}, "tests_of_the_method": {"The frozen removal energy in r²SCAN on a shifted 2×2 mesh": {"eV": 9.28, "difference_eV": 0.0, "difference_%": 0.0}}, "structure": {"about": "In Å, with atoms counted from 0.", "cell": [[12.048, 0.0, 0.0], [-0.184, 12.041, 0.0], [0.0, 0.0, 24.0]], "symbols": ["O", "Si", "Si", "Si", "O", "Si", "O", "O", "O", "O", "O", "O", "O", "O", "O", "O", "Si", "Si", "Si", "Si", "Si", "Si", "O", "Si", "O", "O", "O", "O", "O", "O", "O", "O", "O", "Si", "O", "O", "Si", "O", "O", "O", "Si", "O", "Si", "O", "Si", "Si", "Si", "Si", "O", "O", "O", "Si", "O", "O", "O", "O", "Si", "O", "O", "O", "O", "Si", "O", "O", "O", "O", "Si", "O", "Si", "O", "Si", "Si", "O", "Si", "Si", "O", "O", "O", "Si", "O", "H", "H", "O", "O", "H", "H", "H", "H", "O", "O", "O", "H", "O", "O", "H"], "positions": [[8.161, 3.645, 3.092], [6.606, 3.958, 3.436], [6.571, 8.685, 3.449], [0.771, 0.764, 3.654], [7.192, 10.182, 3.744], [9.444, 3.98, 4.027], [5.076, 8.57, 4.086], [7.549, 7.546, 4.092], [5.941, 2.668, 4.148], [2.237, 0.405, 4.21], [6.488, 5.182, 4.481], [9.145, 0.083, 4.704], [11.695, 0.874, 4.784], [9.067, 5.368, 4.81], [3.884, 10.753, 4.875], [9.703, 2.679, 4.951], [7.654, 6.183, 4.968], [7.948, 10.878, 5.0], [10.2, 1.178, 5.301], [4.285, 9.267, 5.312], [2.981, 4.301, 5.353], [3.326, 0.06, 5.346], [8.806, 9.659, 5.647], [5.341, 2.506, 5.635], [4.478, 1.148, 5.645], [3.06, 5.893, 5.522], [2.968, 8.441, 5.835], [4.342, 3.707, 6.0], [1.757, 3.649, 6.219], [6.863, 11.426, 6.101], [7.392, 6.408, 6.554], [5.329, 9.28, 6.562], [2.308, 11.819, 6.685], [2.854, 7.044, 6.61], [6.588, 2.622, 6.659], [10.45, 1.071, 6.872], [9.116, 9.522, 7.279], [4.089, 7.128, 7.671], [10.532, 10.149, 7.746], [11.816, 3.142, 7.883], [1.375, 3.319, 7.774], [9.009, 7.994, 7.792], [7.067, 11.617, 7.687], [9.166, 3.236, 7.557], [5.045, 8.425, 7.962], [7.733, 7.007, 8.02], [10.457, 2.289, 7.931], [7.727, 2.515, 7.776], [1.404, 6.793, 7.298], [8.104, 0.935, 7.893], [7.963, 10.34, 8.087], [2.034, 0.289, 8.167], [2.101, 1.929, 8.23], [0.317, 11.904, 8.504], [6.448, 7.872, 8.533], [1.773, 4.62, 8.701], [11.339, 10.755, 9.027], [5.798, 11.903, 8.666], [4.309, 9.39, 9.022], [8.058, 5.908, 9.166], [2.822, 11.631, 9.267], [1.202, 6.161, 8.787], [7.209, 2.984, 9.207], [0.224, 9.561, 9.601], [10.215, 1.587, 9.348], [10.255, 11.327, 10.155], [3.605, 10.432, 10.044], [11.74, 6.1, 9.388], [6.26, 0.069, 10.301], [9.785, 6.133, 11.136], [9.326, 0.519, 10.241], [8.237, 5.697, 10.788], [2.472, 9.554, 10.896], [7.519, 2.656, 10.77], [1.196, 8.574, 10.453], [4.85, 11.165, 10.889], [6.248, 1.572, 10.998], [8.811, 1.755, 11.247], [11.397, 6.34, 10.986], [0.082, 7.775, 11.399], [5.891, 4.253, 2.189], [6.495, 8.504, 2.0], [0.771, 2.226, 2.933], [0.269, 11.59, 2.618], [10.634, 4.226, 3.212], [2.94, 4.14, 3.884], [1.397, 2.37, 2.221], [11.44, 11.547, 2.236], [1.932, 7.304, 9.713], [7.694, 11.702, 10.358], [7.216, 6.64, 11.615], [7.21, 7.588, 11.452], [7.819, 4.178, 11.303], [0.095, 5.248, 11.926], [11.74, 4.381, 12.035]], "held_atoms": [0, 1, 2, 3, 4, 5, 6, 7, 8, 9, 10, 11, 12, 13, 14, 15, 16, 17, 18, 19, 21, 22, 26, 29, 31, 32, 80, 81, 82, 83, 84, 85, 86, 87], "kicked_atoms": [79], "direction_of_the_kick": [0, 0, 1], "moves_of_over_0.2_Å_by_the_end_of_the_trial_at_11.25_eV": {"O 48": [0.04, 0.13, 0.26], "O 53": [0.09, -0.24, 0.1], "O 55": [-0.22, 0.06, 0.09], "Si 61": [-0.02, 0.11, 0.27], "O 63": [-0.2, -0.07, 0.45], "O 67": [-0.05, 0.18, 0.23], "O 69": [-0.03, -0.03, 0.27], "Si 74": [0.07, 0.04, 0.28], "Si 78": [-0.01, 0.01, 0.32], "O 79": [0.07, -0.34, 3.26], "O 88": [0.09, 0.02, 0.29], "H 91": [0.08, 0.0, 0.19], "H 94": [0.41, -0.17, -0.18]}}, "run_times": ["r²SCAN relaxation in VASP (95 atoms): 670 s on 16 vCPUs (AMD EPYC).", "single point in VASP (r²SCAN), 6 runs (94 to 95 atoms): 152 to 669 s each on 16 vCPUs (AMD EPYC, Intel Xeon).", "single points of a free atom or molecule in VASP, in several spin states (r²SCAN) (1 atoms): 37 s on 16 vCPUs (AMD EPYC).", "a leg of a r²SCAN trajectory in VASP, 7 runs (95 atoms): 1,897 to 4,651 s each on 16 vCPUs (Intel Xeon).", "single points in VASP (r²SCAN, r²SCAN+rVV10, PBEsol, RPBE), 2 runs (94 to 95 atoms): 180 to 198 s each on 16 vCPUs (AMD EPYC).", "single points of a free atom or molecule in VASP, in several spin states (r²SCAN, r²SCAN+rVV10, PBEsol, RPBE) (1 atoms): 45 s on 16 vCPUs (AMD EPYC).", "r²SCAN single point in VASP, with Bader's charges by critic2 (95 atoms): 129 s on 16 vCPUs (AMD EPYC).", "single points in VASP (r²SCAN, HSE06), 2 runs (94 to 95 atoms): 364 to 457 s each on 16 vCPUs (AMD EPYC).", "single points of a free atom or molecule in VASP, in several spin states (r²SCAN, HSE06) (1 atoms): 55 s on 16 vCPUs (AMD EPYC)."]}